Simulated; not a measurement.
{"formula": "C8H18BrLiN2O4", "space_group": "Fdd2", "property": "band gap under pressure", "method": {"name": "r²SCAN+rVV10, from cells of slightly less and more volume with the shape and atoms relaxed, at 0 K", "program": "dft", "known_error": "In our tests of r²SCAN on nine mostly stiff crystals without moments, the gap's dE/d ln V was on average 1.0 eV from the measured one and its dE/dP 7 meV per GPa, though a soft crystal's error per GPa can be many times that."}, "notes": ["The remaining notes are on the crystal's structure and ground state.", "The gap in r²SCAN+rVV10 is typically 20 to 30% too narrow, by our tests."], "caution": "Some of these results are doubtful; see the notes after them.", "structure": {"cell": {"a": 14.186, "b": 14.751, "c": 12.225}, "sites": [["Li", "8a", 0, 0, 0.001], ["C", "16b", 0.0208, 0.1995, 0.3859], ["C", "16b", 0.0753, 0.2493, 0.041], ["C", "16b", 0.0966, 0.2369, 0.5613], ["C", "16b", 0.1008, 0.1645, 0.1046], ["O", "16b", 0.0555, 0.0931, 0.0894], ["O", "16b", 0.079, 0.4229, 0.417], ["N", "16b", 0.0176, 0.2577, 0.4853], ["H", "16b", 0.0099, 0.1295, 0.4112], ["H", "16b", 0.0296, 0.325, 0.4603], ["H", "16b", 0.0355, 0.2785, 0.8312], ["H", "16b", 0.0752, 0.3097, 0.0925], ["H", "16b", 0.0892, 0.2081, 0.3475], ["H", "16b", 0.0902, 0.1665, 0.5871], ["H", "16b", 0.0922, 0.2822, 0.6313], ["H", "16b", 0.0877, 0.4985, 0.7674], ["H", "16b", 0.12, 0.0079, 0.7284], ["Br", "8a", 0, 0, 0.5676]], "relaxed_in": "r²SCAN+rVV10", "starting_structure": "a measured one from the Crystallography Open Database"}, "values": {"gap_slope_with_pressure_meV_per_GPa": 59.4, "gap_slope_with_log_volume_eV": -0.85, "least_direct_gap_slope_with_log_volume_eV": -0.79, "hydrostatic_bulk_modulus_GPa": 14.3}, "ground_state": {"method": "r²SCAN+rVV10", "program": "dft", "energy_above_hull_meV_per_atom": 120, "band_gap_eV": 4.93, "magnetic_order": "none"}, "notes_on_the_results": {"notes": ["With 2% less and more volume (steps of 0.02 in ln V), and the shape and atoms relaxed, the pressure changes by +0.29 and −0.28 GPa, which is a bulk modulus of 14.3 GPa. Each 1% of volume changes a by −0.04%, b by 0.28% and c by 0.76%.", "The r²SCAN+rVV10 gap changes by +18 meV when squeezed and by −16 meV when stretched, so dE/d ln V is −0.85 eV and dE/dP is 59.4 meV per GPa.", "The least direct gap changes by +16 meV when squeezed and by −15 meV when stretched, so its dE/d ln V is −0.79 eV and its dE/dP is 55.4 meV per GPa.", "A slope of under 1 eV in the volume is within the method's error, so even its sign is unsure."]}, "run_times": {"this_property": ["r²SCAN+rVV10 relaxation in a fixed cell, 6 runs (68 atoms, 4×4×4 k-mesh): from 32 s (1 step) to 2.5 min (7 steps) on 16 vCPUs, summing to 8.2 min.", "r²SCAN+rVV10 single point with band energies, 3 runs (68 atoms, 16 k-points): from 26 s (bands at 21 k-points) to 58 s (bands at 33 k-points) on 16 vCPUs (Intel Xeon), summing to 2.4 min.", "Together these used 2.8 vCPU-hours."]}}